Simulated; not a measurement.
{"formula": "Li5PaSe5", "space_group": "C2/m", "property": "refractive index and optical absorption", "method": {"name": "r²SCAN by independent particles, moved to HSE06's gap, without excitons, local fields, phonons or spin–orbit coupling", "program": "dft", "known_error": "In our tests on 54 crystals with direct gaps over 1.2 eV, it missed the refractive index measured below the gap by 3% on average, while Abbe numbers were about a quarter too high, and absorption near the edge was often only half the measured."}, "notes": ["If p, d or f levels of Pa form a band edge, spin–orbit coupling mixes them, which can brighten a weak or forbidden transition, though not one that parity forbids. r²SCAN misplaces the f levels of Pa, so the transitions from or to them are unreliable.", "The onsets share the error of HSE06's gap. In our three tests on gaps that end in an empty f level, HSE06 without spin–orbit coupling lay 0 to 1.1 eV above the measured optical gap.", "Coordinates of k are in the reciprocal axes of the conventional cell.", "The remaining notes are on the crystal's structure and ground state.", "Few compounds of Pa have been made, so a missing competing phase is likelier than usual.", "The gap in r²SCAN is typically 20 to 30% too narrow, by our tests.", "With spin–orbit coupling a gap in r²SCAN is usually too narrow, so it needn't be nearer the real one than the gap without."], "caution": "Some of these results are doubtful; see the notes after them.", "structure": {"cell": {"a": 12.747, "b": 5.543, "c": 7.766, "beta": 109.97}, "sites": [["Li", "2a", 0, 0, 0], ["Li", "4i", 0.3069, 0, 0.1785], ["Li", "4i", 0.3086, 0, 0.6335], ["Pa", "2c", 0, 0, 0.5], ["Se", "2d", 0, 0.5, 0.5], ["Se", "4i", 0.1512, 0, 0.3178], ["Se", "4i", 0.1697, 0, 0.8304]], "relaxed_in": "r²SCAN", "starting_structure": "a calculated one from the Alexandria database"}, "values": {"refractive_index_at_long_wavelengths": 2.36, "electronic_permittivity": 5.56, "refractive_index_at_589_nm": 2.65, "refractive_index_at_589_nm_by_polarisation": {"at 26° from a": 2.57, "at 46° from c": 2.63, "along b": 2.74}, "birefringence_at_long_wavelengths": 0.034, "birefringence_at_589_nm": 0.164, "abbe_number": null, "onset_of_direct_absorption_at_1_per_μm_eV": 2.46, "onset_above_band_gap_eV": 0.02, "onset_of_direct_absorption_at_10_per_μm_eV": 2.54, "direct_absorption_at_589_nm_per_μm": 0, "efficiency_of_an_ideal_solar_cell_0.5_μm_thick_by_direct_absorption_percent": 13.1}, "ground_state": {"method": "r²SCAN", "program": "dft", "energy_above_hull_meV_per_atom": 41, "magnetic_order": "none"}, "notes_on_the_results": {"notes": ["Every transition is moved up by 0.78 eV, which makes the least direct gap 2.46 eV, as in HSE06. That is also its band gap, to within 0.02 eV.", "The transition across r²SCAN's least direct gap, at a point near k = (0.28, 0.5, −0.13), is weak: its Kane energy 2|p|²/m is 0.09 eV, as a mean over polarisations. That is summed over the 2 transitions within about 0.03 eV of the lowest. No transition at that point up to 3.0 eV higher has a mean Kane energy of 1 eV. But absorption is strong just above that gap, so the transition across the least direct gap doesn't describe the edge.", "The polarisations' onsets lie close together: their spread, from where one reaches 1 per μm to where all do, is 0.07 eV.", "Up to 9 eV, the mean ε₂, smoothed by 0.1 eV, has peaks of 4.3 at 3.0 eV, 6.8 at 5.2 eV and 6.9 at 8.1 eV.", "The mean index rises by 0.6239 from 656 to 486 nm, for an Abbe number of 2.6, which doesn't count, since the crystal absorbs at or near those wavelengths.", "Sunlight (AM1.5G) offers 7.0 mA/cm² above the band gap of 2.44 eV, of which a film 500 nm thick on a mirror, with no reflection at its front, absorbs 6.7. With only the radiative loss of a perfect absorber with that gap, a film's efficiency would be 13.1%.", "Spin–orbit coupling, which is left out, narrows the least direct gap by 0.25 eV, and may move the onsets by as much."]}, "run_times": {"this_property": ["HSE06 single point with band energies (11 atoms, 36 k-points, bands at 7 k-points): 2.0 min on 16 vCPUs (Intel Xeon).", "r²SCAN single point with independent-particle optics (11 atoms, 72 k-points, 36-point k-mesh for the optics, 115 bands, k·p interpolation between the k-points): 87 s on 4 vCPUs (Intel Xeon).", "r²SCAN single point with independent-particle optics (11 atoms, 72 k-points, 1 k-point for the optics, 32 empty bands): 34 s on 4 vCPUs (Intel Xeon).", "Together these used 40 vCPU-minutes."]}}